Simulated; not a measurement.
{"material": "amorphous SiO₂/largely crystalline HfO₂ with an oxide layer of 50% Li and 50% U", "family": "dipole layers between amorphous silica and largely crystalline hafnia", "design": {"dopant": "Li", "codopant": "U", "share": 50}, "added_cations_1e14_per_cm2": {"Li": 3.63, "U": 3.63}, "method": "Learned potentials made this structure. NEP89 quenched the two films, and PET-MAD relaxed them, and then, with every mass set to 25 u, melted the middle of the stack at 5000 K, held it at 3200 K for 4.5 ps, cooled it to 1400 K in 9 ps and then to 100 K, and relaxed it. r²SCAN at 500 eV (PAW, Γ point, dipole correction) then relaxed it for up to 12 steps, towards 0.12 eV/Å. Atoms tagged 0 stayed where the potentials put them, and those tagged 2 moved as one body. The undoped stacks' and crystalline oxides' values were calculated beforehand in the DFT code, with the same PAW files. A threshold shift is the vacuum step of a blank, which is the same stack with a layer of HfO₂, less this stack's.", "check_against_measurements": "This method missed its check: for six elements, differences between mean shifts were 0.32 V off, where 0.25 was allowed and predicting no change gives 0.44. That supports a large change's direction, and not its size. The other quantities are unchecked. No measured shift was compared for Li. No measured shift was compared for U.", "limits": "There is no silicon channel, gate metal or fixed charge, and the layer was put at the interface by hand. The potentials have no explicit long-range electrostatics. PET-MAD's energies favour large dipoles more than r²SCAN's do, so it probably exaggerates differences between layers. The slab's free faces can set its gap. The melt's height is fixed by an assumed volume for each oxide, which the added thickness mostly repeats.", "note": "This is one small glass. Its step scatters from glass to glass by 0.6 to 1.2 V, depending on the layer, so only the mean of many is a prediction. A state's shares are as the DFT code divides it among the atoms, and another division would give other shares.", "zero_of_the_shifts": "The blank only adds HfO₂ to HfO₂, which should shift nothing, yet its vacuum step lies 0.26 ± 0.05 V from that of the stack with no layer, for an unknown cause. So the zero of these shifts is unsure by about that much, and those from the blank were mostly more negative than the measured ones.", "threshold_shift_of_all_cells_V": {"mean": -0.603, "standard_error": 0.077, "cells": 122, "mean_from_the_stack_with_no_layer": -0.338}, "r2SCAN": {"vacuum_step_hafnia_less_silica_eV": -1.048, "slab_gap_eV": 1.757, "highest_filled_state_shares": {"O": 0.93, "Si": 0.0, "Hf": 0.04, "U": 0.02, "Li": 0.01}, "lowest_empty_state_shares": {"O": 0.09, "Si": 0.0, "Hf": 0.0, "U": 0.9, "Li": 0.0}, "threshold_shift_V": -0.414, "largest_force_left_eV_per_angstrom": 0.382, "dopants": {"Li": {"effective_coordination_number": 2.82, "oxygen_bond_angstrom": 1.913, "share_of_its_oxygens_on_Si": 0.33, "share_of_its_oxygens_on_Hf": 0.42}, "U": {"effective_coordination_number": 4.26, "oxygen_bond_angstrom": 1.999, "share_of_its_oxygens_on_Si": 0.17, "share_of_its_oxygens_on_Hf": 0.56}}, "Si_O_Si_bridges": 43, "oxygens_on_one_Si": 10, "O_O_bonds": 0}, "structure_from_the_learned_potentials": {"cell_angstrom": [10.5, 10.5, 29.0], "elements": "O Si O O O O O O O O O O O Si Si Si O O Si Si O O O O Si Si O Si Si O Si O Si O O O O Si O Si Si O O O Si O O O O O Si O O O O O O O Si O Si O Si O O Si Si Si Si O O O Hf O O Hf Hf O O O O O O O O O O O O Hf O O O Hf O Hf O O O O O O Hf O Hf O O Hf Hf Hf O O Hf O O O Hf Hf O O O O Hf O Hf Hf O Hf O Hf O Hf O O Hf Hf O O O Hf O O O Hf O O U Li O O Li O O O U U O O Li O O O O Li O U", "tags": "0110011100010000110011011111000110010011100000101001011000011110001100111112112222211121222111121121222111221121222211221121212211222112221112121111111111111111111111", "positions_angstrom": [[9.02, 7.674, 6.061], [7.737, 8.067, 12.144], [3.307, 7.49, 10.576], [6.569, 7.898, 8.671], [5.704, 0.952, 7.713], [2.551, 9.135, 12.528], [4.675, 5.489, 12.64], [2.478, 1.907, 9.588], [7.184, 9.766, 6.123], [5.627, 4.313, 5.495], [6.888, 3.154, 7.38], [1.186, 3.486, 11.303], [9.786, 10.264, 6.021], [10.114, 6.482, 6.399], [3.222, 9.884, 6.341], [6.782, 3.162, 5.751], [0.585, 8.859, 15.173], [4.969, 5.788, 15.18], [4.653, 4.762, 6.761], [9.652, 3.538, 6.036], [5.683, 6.007, 10.354], [1.085, 6.164, 10.761], [3.261, 10.345, 7.893], [5.642, 2.732, 9.751], [6.068, 5.485, 11.83], [2.445, 6.303, 9.852], [1.977, 9.789, 10.095], [9.616, 5.067, 14.317], [9.175, 4.836, 8.658], [6.327, 1.685, 5.261], [5.993, 0.391, 6.189], [6.906, 10.176, 9.91], [3.103, 9.05, 11.035], [0.166, 2.249, 5.894], [3.303, 5.57, 6.336], [10.081, 5.066, 12.729], [5.41, 5.811, 7.726], [2.508, 6.942, 6.753], [4.447, 9.96, 10.876], [6.823, 2.562, 10.862], [7.678, 8.885, 9.335], [2.224, 7.022, 8.346], [3.272, 8.268, 6.261], [9.987, 6.098, 7.991], [8.67, 9.215, 6.552], [1.891, 0.118, 5.72], [8.322, 8.097, 10.607], [4.352, 3.371, 7.597], [8.263, 2.288, 10.366], [10.084, 5.055, 5.589], [0.534, 0.724, 6.423], [9.778, 4.455, 10.088], [1.067, 7.062, 6.042], [6.276, 1.313, 11.816], [5.747, 3.244, 14.39], [8.748, 9.251, 8.173], [8.274, 3.358, 5.18], [9.363, 3.619, 7.619], [5.638, 2.512, 8.186], [3.58, 2.711, 11.882], [5.988, 10.292, 11.258], [4.661, 0.595, 13.8], [0.289, 4.856, 11.304], [4.597, 10.316, 5.621], [0.81, 0.624, 8.053], [6.348, 6.304, 8.926], [2.67, 3.198, 10.63], [3.837, 5.528, 14.033], [2.168, 0.381, 8.943], [7.698, 5.417, 8.922], [7.146, 6.551, 12.454], [2.995, 4.706, 9.895], [5.744, 7.552, 15.955], [8.556, 8.819, 17.32], [2.258, 3.456, 18.024], [1.989, 0.762, 23.388], [1.827, 9.954, 19.702], [7.11, 5.943, 16.495], [3.738, 7.161, 23.819], [3.738, 9.968, 23.76], [7.236, 9.97, 23.768], [7.24, 1.911, 23.818], [3.738, 4.718, 23.765], [2.532, 10.463, 15.207], [7.07, 8.564, 20.148], [7.493, 3.354, 20.188], [8.978, 4.765, 21.812], [8.875, 8.563, 13.14], [8.987, 7.486, 22.004], [8.987, 0.764, 23.39], [5.487, 10.013, 21.806], [3.672, 8.712, 20.146], [10.352, 1.964, 17.666], [2.406, 8.541, 14.366], [0.478, 0.913, 20.064], [1.988, 6.013, 23.392], [1.267, 2.084, 15.523], [5.327, 7.809, 17.8], [8.977, 10.014, 21.806], [0.309, 8.704, 20.188], [7.236, 4.72, 23.773], [5.487, 4.764, 21.811], [5.489, 0.763, 23.392], [8.978, 4.085, 17.976], [5.287, 7.396, 19.65], [6.714, 5.776, 19.58], [3.738, 1.909, 23.818], [0.239, 3.349, 22.292], [9.497, 1.986, 19.479], [2.205, 4.803, 19.621], [1.986, 4.76, 21.81], [8.278, 0.431, 18.918], [3.74, 8.598, 22.289], [1.989, 2.234, 22.0], [5.488, 7.486, 22.006], [1.986, 10.009, 21.805], [0.393, 3.979, 17.187], [8.927, 8.821, 19.312], [0.236, 9.968, 23.758], [0.239, 7.161, 23.818], [3.645, 3.351, 20.171], [4.16, 8.485, 15.303], [0.239, 8.598, 22.288], [0.68, 9.686, 17.821], [7.238, 3.354, 22.295], [8.712, 5.136, 19.652], [7.24, 7.162, 23.82], [3.739, 3.35, 22.292], [8.261, 4.165, 14.473], [5.572, 4.044, 19.66], [0.24, 1.909, 23.817], [8.987, 6.015, 23.395], [5.49, 2.236, 22.006], [9.272, 6.536, 14.864], [9.143, 8.428, 15.094], [5.489, 6.014, 23.396], [8.988, 2.238, 22.004], [0.237, 4.719, 23.763], [0.072, 3.703, 20.153], [3.884, 2.203, 18.025], [4.132, 1.93, 16.078], [1.988, 7.483, 22.002], [2.761, 0.562, 18.23], [7.238, 8.603, 22.292], [9.165, 0.247, 15.702], [5.793, 10.444, 17.299], [1.019, 0.514, 16.475], [6.03, 0.432, 20.054], [9.159, 6.91, 19.146], [7.191, 2.277, 16.433], [7.306, 3.006, 13.377], [6.478, 9.105, 12.246], [7.083, 8.898, 15.288], [5.466, 1.979, 19.145], [7.535, 0.164, 16.758], [6.638, 4.154, 16.022], [0.929, 5.539, 18.312], [6.696, 3.959, 11.788], [4.287, 10.341, 15.921], [0.249, 4.52, 15.316], [3.961, 5.827, 19.604], [5.225, 4.056, 17.652], [2.635, 6.569, 14.031], [9.948, 2.376, 9.941], [3.159, 4.034, 14.297], [3.84, 2.19, 14.023]]}, "structure_after_r2SCAN": {"cell_angstrom": [10.5, 10.5, 29.0], "elements": "O Si O O O O O O O O O O O Si Si Si O O Si Si O O O O Si Si O Si Si O Si O Si O O O O Si O Si Si O O O Si O O O O O Si O O O O O O O Si O Si O Si O O Si Si Si Si O O O Hf O O Hf Hf O O O O O O O O O O O O Hf O O O Hf O Hf O O O O O O Hf O Hf O O Hf Hf Hf O O Hf O O O Hf Hf O O O O Hf O Hf Hf O Hf O Hf O Hf O O Hf Hf O O O Hf O O O Hf O O U Li O O Li O O O U U O O Li O O O O Li O U", "tags": "0110011100010000110011011111000110010011100000101001011000011110001100111112112222211121222111121121222111221121222211221121212211222112221112121111111111111111111111", "positions_angstrom": [[9.02, 7.674, 6.061], [7.795, 8.022, 12.145], [3.332, 7.48, 10.558], [6.569, 7.898, 8.671], [5.704, 0.952, 7.713], [2.566, 9.069, 12.529], [4.711, 5.479, 12.681], [2.55, 1.896, 9.529], [7.184, 9.766, 6.123], [5.627, 4.313, 5.495], [6.888, 3.154, 7.38], [1.233, 3.424, 11.18], [9.786, 10.264, 6.021], [10.114, 6.482, 6.399], [3.222, 9.884, 6.341], [6.782, 3.162, 5.751], [0.717, 8.79, 15.064], [4.991, 5.607, 15.277], [4.653, 4.762, 6.761], [9.652, 3.538, 6.036], [5.688, 6.003, 10.36], [1.129, 6.124, 10.754], [3.261, 10.345, 7.893], [5.671, 2.74, 9.745], [6.079, 5.476, 11.834], [2.475, 6.295, 9.832], [2.007, 9.804, 10.115], [9.878, 4.849, 14.329], [9.175, 4.836, 8.658], [6.327, 1.685, 5.261], [5.993, 0.391, 6.189], [6.924, 10.17, 9.924], [3.127, 9.03, 11.034], [0.166, 2.249, 5.894], [3.303, 5.57, 6.336], [10.22, 4.912, 12.724], [5.41, 5.811, 7.726], [2.508, 6.942, 6.753], [4.498, 9.896, 10.91], [6.826, 2.558, 10.873], [7.684, 8.876, 9.337], [2.224, 7.022, 8.346], [3.272, 8.268, 6.261], [9.987, 6.098, 7.991], [8.67, 9.215, 6.552], [1.891, 0.118, 5.72], [8.333, 8.067, 10.593], [4.352, 3.371, 7.597], [8.281, 2.265, 10.43], [10.084, 5.055, 5.589], [0.534, 0.724, 6.423], [9.775, 4.452, 10.09], [1.067, 7.062, 6.042], [6.25, 1.315, 11.824], [5.903, 3.129, 14.335], [8.748, 9.251, 8.173], [8.274, 3.358, 5.18], [9.363, 3.619, 7.619], [5.638, 2.512, 8.186], [3.672, 2.742, 11.791], [6.028, 10.272, 11.286], [4.589, 0.421, 13.661], [0.353, 4.797, 11.26], [4.597, 10.316, 5.621], [0.81, 0.624, 8.053], [6.348, 6.304, 8.926], [2.743, 3.191, 10.553], [3.91, 5.424, 14.099], [2.168, 0.381, 8.943], [7.698, 5.417, 8.922], [7.161, 6.53, 12.466], [3.04, 4.71, 9.838], [5.857, 7.342, 15.866], [8.748, 8.491, 17.252], [2.443, 3.193, 17.904], [2.145, 0.398, 23.307], [2.015, 9.514, 19.652], [7.32, 5.8, 16.233], [3.894, 6.796, 23.739], [3.894, 9.604, 23.68], [7.393, 9.605, 23.687], [7.396, 1.547, 23.738], [3.894, 4.354, 23.685], [2.8, 9.953, 15.645], [7.223, 8.211, 20.057], [7.657, 2.99, 20.092], [9.134, 4.401, 21.731], [8.994, 8.364, 13.134], [9.143, 7.122, 21.924], [9.144, 0.4, 23.31], [5.643, 9.649, 21.726], [3.829, 8.352, 20.063], [10.423, 1.678, 17.704], [2.578, 8.38, 14.335], [0.596, 0.448, 20.072], [2.145, 5.648, 23.312], [1.428, 1.679, 15.528], [5.422, 7.505, 17.717], [9.133, 9.649, 21.726], [0.484, 8.282, 20.134], [7.392, 4.356, 23.693], [5.643, 4.4, 21.73], [5.646, 0.399, 23.311], [8.967, 3.931, 17.653], [5.481, 7.044, 19.555], [6.881, 5.414, 19.475], [3.894, 1.544, 23.737], [0.395, 2.985, 22.212], [9.633, 1.51, 19.574], [2.392, 4.483, 19.54], [2.142, 4.396, 21.729], [8.354, 0.054, 18.858], [3.896, 8.234, 22.209], [2.145, 1.87, 21.92], [5.644, 7.121, 21.926], [2.142, 9.645, 21.724], [0.525, 3.607, 17.14], [9.114, 8.452, 19.253], [0.392, 9.604, 23.677], [0.395, 6.796, 23.737], [3.796, 3.001, 20.07], [4.474, 8.293, 14.937], [0.395, 8.233, 22.208], [0.832, 9.258, 17.834], [7.394, 2.99, 22.214], [8.894, 4.752, 19.513], [7.396, 6.798, 23.74], [3.895, 2.985, 22.211], [8.491, 3.981, 14.5], [5.738, 3.678, 19.6], [0.396, 1.545, 23.736], [9.143, 5.651, 23.315], [5.647, 1.872, 21.926], [9.651, 6.318, 14.903], [9.325, 8.193, 15.07], [5.645, 5.65, 23.315], [9.144, 1.873, 21.923], [0.393, 4.355, 23.683], [0.128, 3.283, 20.038], [4.03, 1.872, 17.909], [4.292, 1.674, 15.948], [2.144, 7.119, 21.922], [2.824, 0.336, 18.294], [7.394, 8.239, 22.212], [9.302, -0.003, 15.7], [5.909, 10.115, 17.154], [1.156, 0.156, 16.543], [6.143, 0.039, 19.932], [9.261, 6.555, 19.104], [7.324, 2.008, 16.284], [7.467, 3.013, 13.318], [6.606, 9.137, 12.288], [7.27, 8.728, 15.267], [5.614, 1.627, 19.022], [7.685, -0.136, 16.738], [7.021, 3.923, 16.121], [0.942, 5.142, 18.348], [6.722, 3.961, 11.78], [4.622, 10.163, 15.548], [0.481, 4.155, 15.263], [4.117, 5.491, 19.514], [5.502, 3.761, 17.582], [2.65, 6.407, 14.119], [9.966, 2.377, 10.011], [3.272, 3.91, 14.285], [4.09, 2.154, 13.915]]}, "run_times": ["melt and quench of 2 cells with the learned potential PET-MAD, 64 runs (166 atoms): 2,204 to 5,526 s each on 4 vCPUs (AMD EPYC, Intel Xeon).", "r²SCAN relaxation, 127 runs (166 atoms): 460 to 5,782 s each on 16 vCPUs (AMD EPYC, Intel Xeon).", "HSE06 single point, 4 runs (166 atoms): 668 to 1,312 s each on 16 vCPUs (AMD EPYC, Intel Xeon)."]}